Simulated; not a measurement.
{"formula": "RbNaTiS3", "space_group": "Cmcm", "property": "orbital make-up of the electronic states", "method": {"name": "r²SCAN+rVV10, with Löwdin's projections of the states", "program": "our DFT code", "known_error": "In our tests on 61 crystals, our DFT code and VASP agreed within 0.05 eV on a centre and 1 point on a share nine times in ten, but another choice of orbitals often changes a share by 10 to 60% of itself, and typically moves a centre by 0.1 eV, or by 0.3 for an early metal's d and 0.7 for a metal's p."}, "notes": ["Our DFT code projects the states on free atoms' orbitals, made orthogonal by Löwdin's method, and our own script averages over energy, so counts and shares are approximate.", "A shell's centre is the mean energy of the middle 80% of its filled states, over all its element's atoms, and its marks are the means around their 10% and 90% points. Its count includes its share of the bonds, so a formally empty shell has one too.", "Energies are from the valence-band top, and states are counted down to −17 eV. A shell may have gaps between its marks, so its centre is a mean and needn't be a level. Weight in a distant band can pull a mark far out, and the centre too.", "The shares of the highest filled and the lowest empty state are means over any states that are degenerate with them. Those within 0.3 eV can differ, since a flatter band nearby can outweigh that state.", "The rest of the states lies in shells that aren't named, such as most elements' outer s, or in no orbital, as between the atoms. Most metals' empty p shells aren't projected on, so their neighbours' counts and shares take in part of that weight.", "These states are calculated without spin–orbit coupling, which would split Rb 4p.", "The remaining notes are on the crystal's structure and ground state.", "The gap in r²SCAN+rVV10 is typically 20 to 30% too narrow, by our tests."], "caution": "The crystal's structure or ground state is in some doubt; see the notes after the results.", "structure": {"cell": {"a": 7.096, "b": 12.939, "c": 6.684}, "sites": [["Rb", "4c", 0, 0.2519, 0.25], ["Na", "4c", 0, 0.5708, 0.25], ["Ti", "4c", 0, 0.9469, 0.25], ["S", "4c", 0, 0.7772, 0.25], ["S", "8e", 0.2238, 0, 0]], "relaxed_in": "r²SCAN+rVV10", "starting_structure": "a calculated one from the Alexandria database"}, "values": {"filled_shells": {"Rb 4p": {"electrons_per_atom": 6.0, "centre_eV": -10.27, "lower_mark_eV": -10.5, "upper_mark_eV": -10.1}, "Ti 3d": {"electrons_per_atom": 2.6, "centre_eV": null, "lower_mark_eV": null, "upper_mark_eV": -1.1}, "S 3p": {"electrons_per_atom": 4.9, "centre_eV": -1.74, "lower_mark_eV": -3.2, "upper_mark_eV": -0.4}}, "shares_within_0.3_eV_of_the_valence_band_top_percent": {"S 3p": 96, "Ti 3d": 2, "the rest": 2}, "shares_within_0.3_eV_of_the_conduction_band_bottom_percent": {"Ti 3d": 83, "S 3p": 9, "the rest": 8}, "shares_of_the_highest_filled_state_percent": {"S 3p": 98, "Ti 3d": 1, "the rest": 1}, "shares_of_the_lowest_empty_state_percent": {"Ti 3d": 85, "S 3p": 4, "the rest": 10}}, "ground_state": {"method": "r²SCAN+rVV10", "program": "our DFT code", "energy_above_hull_meV_per_atom": 18, "magnetic_order": "none"}, "notes_on_the_results": {"notes": ["Part of Ti 3d lies far down, among the s bands, which pull its lower mark down to −6.6 eV, and can pull its centre too, which comes out at −2.19 eV, so neither is given as a value.", "The highest energy at which Rb 4p holds most of the states is −10.01 eV, and the next band begins 6.00 eV above that.", "The remaining notes are on the crystal's structure and ground state.", "Another structure of this formula, one built by analogy with a form of RbNaTiO₃, in space group C2/c, lies 15 meV per atom below the crystal."]}, "run_times": {"this_property": ["Our DFT code, r²SCAN+rVV10 single point with density of states (12 atoms, 4×4×4 k-mesh, 9×9×9 k-mesh for the density of states): 32 s on 16 vCPUs (Intel Xeon)."]}}